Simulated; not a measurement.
{"series": "A free film of Hf0.5Zr0.5O2, 6 layers of cations thick, with 4 in each, at its crystal's own lattice, with 2 × (H2O taken up) on each face of the cell, doped with 1 × (2 Gd for Hf and 1 O vacancy) in the cell", "what_changes": "the phase and its face", "about": "These values are gathered from the members' own records, and the series may have further members that aren't given here. A pair of members is compared in the methods that have both. The methods disagree on it if two put it in opposite orders, each by more than any stated margin, and it's otherwise too close to tell if one is within that margin. Signs are counted likewise. A percentage is null where the mean size is within the margin. Agreement between methods doesn't show that they're right.", "quantities": [{"quantity": "the segregation energy from the middle to the top layer, in eV for each atom of the first-named dopant", "methods_and_checks": ["Single points, in VASP unless another code is named, on r²SCAN+rVV10 structures that the learned potential PET-MAD searched, at 0 K with static nuclei. One-shot HSE06 is HSE06's energy and levels on r²SCAN+rVV10's orbitals, without self-consistency. Each member is in the lowest form that was found to keep its phase and its dopants' depth, and their sites in those needn't be alike. r²SCAN+rVV10's segregation energies, against 4 estimated from annealed surfaces (Y in ZrO2 and Al2O3, Ca in MgO and Mg in Al2O3): 143% off on average (our mark is 50%), and 3 are too large in size; 4 of 4 have the right sign. This missed our marks. Their trends across dopants, and the solution energies, are unchecked. A search with twice the effort, from another seed, found a lower form, by over 0.05 eV a cell, in 3 of 35 of the dopants' depths that keep their phase. The largest gain was 1.05 eV a cell, or 70% of their mean solution energy."], "members": [{"member": "monoclinic (P2₁/c), (-111)", "r²SCAN+rVV10": -0.953, "r²SCAN": -0.934, "PBEsol": -0.867, "LDA": -0.884, "one-shot HSE06": -0.922}, {"member": "tetragonal (P4₂/nmc), (101)", "note": "Its record lists doubts. With the dopants in the second layer, the O vacancy has ended at or partly at the top face, so the values there include its own segregation.", "r²SCAN+rVV10": -0.45, "r²SCAN": -0.405, "PBEsol": -0.28, "LDA": -0.251, "one-shot HSE06": -0.322}], "agreement": {"margin": 0.03, "all methods": {"on_each_member's_sign": {"agree": 2, "disagree": 0}, "on_each_pair's_order": {"agree": 1, "disagree": 0}}, "r²SCAN against r²SCAN+rVV10": {"on_each_member's_sign": {"agree": 2, "disagree": 0}, "on_each_pair's_order": {"agree": 1, "disagree": 0}, "mean_difference": 0.032, "mean_absolute_difference_as_percent_of_the_mean_size": 4.6, "mean_absolute_difference_in_changes_between_members_as_percent_of_their_mean_size": 5.2}, "PBEsol against r²SCAN+rVV10": {"on_each_member's_sign": {"agree": 2, "disagree": 0}, "on_each_pair's_order": {"agree": 1, "disagree": 0}, "mean_difference": 0.128, "mean_absolute_difference_as_percent_of_the_mean_size": 18.2, "mean_absolute_difference_in_changes_between_members_as_percent_of_their_mean_size": 16.7}, "LDA against r²SCAN+rVV10": {"on_each_member's_sign": {"agree": 2, "disagree": 0}, "on_each_pair's_order": {"agree": 1, "disagree": 0}, "mean_difference": 0.134, "mean_absolute_difference_as_percent_of_the_mean_size": 19.1, "mean_absolute_difference_in_changes_between_members_as_percent_of_their_mean_size": 25.8}, "one-shot HSE06 against r²SCAN+rVV10": {"on_each_member's_sign": {"agree": 2, "disagree": 0}, "on_each_pair's_order": {"agree": 1, "disagree": 0}, "mean_difference": 0.0795, "mean_absolute_difference_as_percent_of_the_mean_size": 11.3, "mean_absolute_difference_in_changes_between_members_as_percent_of_their_mean_size": 19.3}}}, {"quantity": "the segregation energy from the middle to the second layer, in eV for each atom of the first-named dopant", "methods_and_checks": ["Single points, in VASP unless another code is named, on r²SCAN+rVV10 structures that the learned potential PET-MAD searched, at 0 K with static nuclei. One-shot HSE06 is HSE06's energy and levels on r²SCAN+rVV10's orbitals, without self-consistency. Each member is in the lowest form that was found to keep its phase and its dopants' depth, and their sites in those needn't be alike. r²SCAN+rVV10's segregation energies, against 4 estimated from annealed surfaces (Y in ZrO2 and Al2O3, Ca in MgO and Mg in Al2O3): 143% off on average (our mark is 50%), and 3 are too large in size; 4 of 4 have the right sign. This missed our marks. Their trends across dopants, and the solution energies, are unchecked. A search with twice the effort, from another seed, found a lower form, by over 0.05 eV a cell, in 3 of 35 of the dopants' depths that keep their phase. The largest gain was 1.05 eV a cell, or 70% of their mean solution energy."], "members": [{"member": "monoclinic (P2₁/c), (-111)", "r²SCAN+rVV10": -0.252, "r²SCAN": -0.253, "PBEsol": -0.257, "LDA": -0.277, "one-shot HSE06": -0.253}, {"member": "tetragonal (P4₂/nmc), (101)", "note": "Its record lists doubts. With the dopants in the second layer, the O vacancy has ended at or partly at the top face, so the values there include its own segregation.", "r²SCAN+rVV10": -0.152, "r²SCAN": -0.147, "PBEsol": -0.089, "LDA": -0.026, "one-shot HSE06": -0.083}], "agreement": {"margin": 0.03, "all methods": {"on_each_member's_sign": {"agree": 1, "disagree": 0, "too_close_to_tell": 1}, "on_each_pair's_order": {"agree": 1, "disagree": 0}}, "r²SCAN against r²SCAN+rVV10": {"on_each_member's_sign": {"agree": 2, "disagree": 0}, "on_each_pair's_order": {"agree": 1, "disagree": 0}, "mean_difference": 0.002, "mean_absolute_difference_as_percent_of_the_mean_size": 1.5, "mean_absolute_difference_in_changes_between_members_as_percent_of_their_mean_size": 6.0}, "PBEsol against r²SCAN+rVV10": {"on_each_member's_sign": {"agree": 2, "disagree": 0}, "on_each_pair's_order": {"agree": 1, "disagree": 0}, "mean_difference": 0.029, "mean_absolute_difference_as_percent_of_the_mean_size": 16.8, "mean_absolute_difference_in_changes_between_members_as_percent_of_their_mean_size": 68.0}, "LDA against r²SCAN+rVV10": {"on_each_member's_sign": {"agree": 1, "disagree": 0, "too_close_to_tell": 1}, "on_each_pair's_order": {"agree": 1, "disagree": 0}, "mean_difference": 0.0505, "mean_absolute_difference_as_percent_of_the_mean_size": 37.4, "mean_absolute_difference_in_changes_between_members_as_percent_of_their_mean_size": 151.0}, "one-shot HSE06 against r²SCAN+rVV10": {"on_each_member's_sign": {"agree": 2, "disagree": 0}, "on_each_pair's_order": {"agree": 1, "disagree": 0}, "mean_difference": 0.034, "mean_absolute_difference_as_percent_of_the_mean_size": 17.3, "mean_absolute_difference_in_changes_between_members_as_percent_of_their_mean_size": 70.0}}}, {"quantity": "the segregation energy from the second to the top layer, in eV for each atom of the first-named dopant", "methods_and_checks": ["Single points, in VASP unless another code is named, on r²SCAN+rVV10 structures that the learned potential PET-MAD searched, at 0 K with static nuclei. One-shot HSE06 is HSE06's energy and levels on r²SCAN+rVV10's orbitals, without self-consistency. Each member is in the lowest form that was found to keep its phase and its dopants' depth, and their sites in those needn't be alike. r²SCAN+rVV10's segregation energies, against 4 estimated from annealed surfaces (Y in ZrO2 and Al2O3, Ca in MgO and Mg in Al2O3): 143% off on average (our mark is 50%), and 3 are too large in size; 4 of 4 have the right sign. This missed our marks. Their trends across dopants, and the solution energies, are unchecked. A search with twice the effort, from another seed, found a lower form, by over 0.05 eV a cell, in 3 of 35 of the dopants' depths that keep their phase. The largest gain was 1.05 eV a cell, or 70% of their mean solution energy."], "members": [{"member": "monoclinic (P2₁/c), (-111)", "r²SCAN+rVV10": -0.701, "r²SCAN": -0.681, "PBEsol": -0.61, "LDA": -0.608, "one-shot HSE06": -0.67}, {"member": "tetragonal (P4₂/nmc), (101)", "note": "Its record lists doubts. With the dopants in the second layer, the O vacancy has ended at or partly at the top face, so the values there include its own segregation.", "r²SCAN+rVV10": -0.299, "r²SCAN": -0.259, "PBEsol": -0.191, "LDA": -0.225, "one-shot HSE06": -0.239}], "agreement": {"margin": 0.03, "all methods": {"on_each_member's_sign": {"agree": 2, "disagree": 0}, "on_each_pair's_order": {"agree": 1, "disagree": 0}}, "r²SCAN against r²SCAN+rVV10": {"on_each_member's_sign": {"agree": 2, "disagree": 0}, "on_each_pair's_order": {"agree": 1, "disagree": 0}, "mean_difference": 0.03, "mean_absolute_difference_as_percent_of_the_mean_size": 6.0, "mean_absolute_difference_in_changes_between_members_as_percent_of_their_mean_size": 5.0}, "PBEsol against r²SCAN+rVV10": {"on_each_member's_sign": {"agree": 2, "disagree": 0}, "on_each_pair's_order": {"agree": 1, "disagree": 0}, "mean_difference": 0.0995, "mean_absolute_difference_as_percent_of_the_mean_size": 19.9, "mean_absolute_difference_in_changes_between_members_as_percent_of_their_mean_size": 4.2}, "LDA against r²SCAN+rVV10": {"on_each_member's_sign": {"agree": 2, "disagree": 0}, "on_each_pair's_order": {"agree": 1, "disagree": 0}, "mean_difference": 0.0835, "mean_absolute_difference_as_percent_of_the_mean_size": 16.7, "mean_absolute_difference_in_changes_between_members_as_percent_of_their_mean_size": 4.7}, "one-shot HSE06 against r²SCAN+rVV10": {"on_each_member's_sign": {"agree": 2, "disagree": 0}, "on_each_pair's_order": {"agree": 1, "disagree": 0}, "mean_difference": 0.0455, "mean_absolute_difference_as_percent_of_the_mean_size": 9.1, "mean_absolute_difference_in_changes_between_members_as_percent_of_their_mean_size": 7.2}}}, {"quantity": "the solution energy in the middle, against the dopants' and the host's own compounds, in eV for each atom of the first-named dopant", "methods_and_checks": ["Single points, in VASP unless another code is named, on r²SCAN+rVV10 structures that the learned potential PET-MAD searched, at 0 K with static nuclei. One-shot HSE06 is HSE06's energy and levels on r²SCAN+rVV10's orbitals, without self-consistency. Each member is in the lowest form that was found to keep its phase and its dopants' depth, and their sites in those needn't be alike. r²SCAN+rVV10's segregation energies, against 4 estimated from annealed surfaces (Y in ZrO2 and Al2O3, Ca in MgO and Mg in Al2O3): 143% off on average (our mark is 50%), and 3 are too large in size; 4 of 4 have the right sign. This missed our marks. Their trends across dopants, and the solution energies, are unchecked. A search with twice the effort, from another seed, found a lower form, by over 0.05 eV a cell, in 3 of 35 of the dopants' depths that keep their phase. The largest gain was 1.05 eV a cell, or 70% of their mean solution energy."], "members": [{"member": "monoclinic (P2₁/c), (-111)", "r²SCAN+rVV10": 0.728, "r²SCAN": 0.753, "PBEsol": 0.667, "LDA": 0.6, "one-shot HSE06": 0.729}, {"member": "tetragonal (P4₂/nmc), (101)", "note": "Its record lists doubts. With the dopants in the second layer, the O vacancy has ended at or partly at the top face, so the values there include its own segregation.", "r²SCAN+rVV10": -0.311, "r²SCAN": -0.305, "PBEsol": -0.354, "LDA": -0.442, "one-shot HSE06": -0.349}], "agreement": {"margin": 0.03, "all methods": {"on_each_member's_sign": {"agree": 2, "disagree": 0}, "on_each_pair's_order": {"agree": 1, "disagree": 0}}, "r²SCAN against r²SCAN+rVV10": {"on_each_member's_sign": {"agree": 2, "disagree": 0}, "on_each_pair's_order": {"agree": 1, "disagree": 0}, "mean_difference": 0.0155, "mean_absolute_difference_as_percent_of_the_mean_size": 3.0, "mean_absolute_difference_in_changes_between_members_as_percent_of_their_mean_size": 1.8}, "PBEsol against r²SCAN+rVV10": {"on_each_member's_sign": {"agree": 2, "disagree": 0}, "on_each_pair's_order": {"agree": 1, "disagree": 0}, "mean_difference": -0.052, "mean_absolute_difference_as_percent_of_the_mean_size": 10.0, "mean_absolute_difference_in_changes_between_members_as_percent_of_their_mean_size": 1.7}, "LDA against r²SCAN+rVV10": {"on_each_member's_sign": {"agree": 2, "disagree": 0}, "on_each_pair's_order": {"agree": 1, "disagree": 0}, "mean_difference": -0.13, "mean_absolute_difference_as_percent_of_the_mean_size": 24.9, "mean_absolute_difference_in_changes_between_members_as_percent_of_their_mean_size": 0.3}, "one-shot HSE06 against r²SCAN+rVV10": {"on_each_member's_sign": {"agree": 2, "disagree": 0}, "on_each_pair's_order": {"agree": 1, "disagree": 0}, "mean_difference": -0.0185, "mean_absolute_difference_as_percent_of_the_mean_size": 3.8, "mean_absolute_difference_in_changes_between_members_as_percent_of_their_mean_size": 3.8}}}, {"quantity": "the solution energy in the top layer, against the dopants' and the host's own compounds, in eV for each atom of the first-named dopant", "methods_and_checks": ["Single points, in VASP unless another code is named, on r²SCAN+rVV10 structures that the learned potential PET-MAD searched, at 0 K with static nuclei. One-shot HSE06 is HSE06's energy and levels on r²SCAN+rVV10's orbitals, without self-consistency. Each member is in the lowest form that was found to keep its phase and its dopants' depth, and their sites in those needn't be alike. r²SCAN+rVV10's segregation energies, against 4 estimated from annealed surfaces (Y in ZrO2 and Al2O3, Ca in MgO and Mg in Al2O3): 143% off on average (our mark is 50%), and 3 are too large in size; 4 of 4 have the right sign. This missed our marks. Their trends across dopants, and the solution energies, are unchecked. A search with twice the effort, from another seed, found a lower form, by over 0.05 eV a cell, in 3 of 35 of the dopants' depths that keep their phase. The largest gain was 1.05 eV a cell, or 70% of their mean solution energy."], "members": [{"member": "monoclinic (P2₁/c), (-111)", "r²SCAN+rVV10": -0.225, "r²SCAN": -0.181, "PBEsol": -0.199, "LDA": -0.284, "one-shot HSE06": -0.194}, {"member": "tetragonal (P4₂/nmc), (101)", "note": "Its record lists doubts. With the dopants in the second layer, the O vacancy has ended at or partly at the top face, so the values there include its own segregation.", "r²SCAN+rVV10": -0.761, "r²SCAN": -0.71, "PBEsol": -0.634, "LDA": -0.693, "one-shot HSE06": -0.671}], "agreement": {"margin": 0.03, "all methods": {"on_each_member's_sign": {"agree": 2, "disagree": 0}, "on_each_pair's_order": {"agree": 1, "disagree": 0}}, "r²SCAN against r²SCAN+rVV10": {"on_each_member's_sign": {"agree": 2, "disagree": 0}, "on_each_pair's_order": {"agree": 1, "disagree": 0}, "mean_difference": 0.0475, "mean_absolute_difference_as_percent_of_the_mean_size": 9.6, "mean_absolute_difference_in_changes_between_members_as_percent_of_their_mean_size": 1.3}, "PBEsol against r²SCAN+rVV10": {"on_each_member's_sign": {"agree": 2, "disagree": 0}, "on_each_pair's_order": {"agree": 1, "disagree": 0}, "mean_difference": 0.0765, "mean_absolute_difference_as_percent_of_the_mean_size": 15.5, "mean_absolute_difference_in_changes_between_members_as_percent_of_their_mean_size": 18.8}, "LDA against r²SCAN+rVV10": {"on_each_member's_sign": {"agree": 2, "disagree": 0}, "on_each_pair's_order": {"agree": 1, "disagree": 0}, "mean_difference": 0.0045, "mean_absolute_difference_as_percent_of_the_mean_size": 12.9, "mean_absolute_difference_in_changes_between_members_as_percent_of_their_mean_size": 23.7}, "one-shot HSE06 against r²SCAN+rVV10": {"on_each_member's_sign": {"agree": 2, "disagree": 0}, "on_each_pair's_order": {"agree": 1, "disagree": 0}, "mean_difference": 0.0605, "mean_absolute_difference_as_percent_of_the_mean_size": 12.3, "mean_absolute_difference_in_changes_between_members_as_percent_of_their_mean_size": 11.0}}}, {"quantity": "the change in the top's vacuum level over the bottom's, with the dopants in the top layer, in eV", "methods_and_checks": ["Single points, in VASP unless another code is named, on r²SCAN+rVV10 structures that the learned potential PET-MAD searched, at 0 K with static nuclei. One-shot HSE06 is HSE06's energy and levels on r²SCAN+rVV10's orbitals, without self-consistency. Each member is in the lowest form that was found to keep its phase and its dopants' depth, and their sites in those needn't be alike. It hasn't been checked against measurements. A search with twice the effort, from another seed, found a lower form, by over 0.05 eV a cell, in 3 of 35 of the dopants' depths that keep their phase. The largest gain was 1.05 eV a cell, or 70% of their mean solution energy. With hydrogen on the faces, the levels depend on which of several nearly tied arrangements is lowest. In 33 of our first 94 watered films with several forms, those within 0.1 eV of each other differed by over 0.5 eV in the vacuum's step, and by up to 1.9 eV, or 30% of an ionisation energy. A doped film often has several nearly tied forms, and which is lowest can change the vacuum's step by 1 eV, or as much as its whole size."], "members": [{"member": "monoclinic (P2₁/c), (-111)", "r²SCAN+rVV10": -1.51, "r²SCAN": -1.52, "PBEsol": -1.47, "LDA": -1.47}, {"member": "tetragonal (P4₂/nmc), (101)", "note": "Its record lists doubts. With the dopants in the second layer, the O vacancy has ended at or partly at the top face, so the values there include its own segregation.", "r²SCAN+rVV10": -1.66, "r²SCAN": -1.66, "PBEsol": -1.54, "LDA": -1.55}], "agreement": {"margin": 0.05, "all methods": {"on_each_member's_sign": {"agree": 2, "disagree": 0}, "on_each_pair's_order": {"agree": 1, "disagree": 0}}, "r²SCAN against r²SCAN+rVV10": {"on_each_member's_sign": {"agree": 2, "disagree": 0}, "on_each_pair's_order": {"agree": 1, "disagree": 0}, "mean_difference": -0.005, "mean_absolute_difference_as_percent_of_the_mean_size": 0.3, "mean_absolute_difference_in_changes_between_members_as_percent_of_their_mean_size": 6.7}, "PBEsol against r²SCAN+rVV10": {"on_each_member's_sign": {"agree": 2, "disagree": 0}, "on_each_pair's_order": {"agree": 1, "disagree": 0}, "mean_difference": 0.08, "mean_absolute_difference_as_percent_of_the_mean_size": 5.0, "mean_absolute_difference_in_changes_between_members_as_percent_of_their_mean_size": 53.3}, "LDA against r²SCAN+rVV10": {"on_each_member's_sign": {"agree": 2, "disagree": 0}, "on_each_pair's_order": {"agree": 1, "disagree": 0}, "mean_difference": 0.075, "mean_absolute_difference_as_percent_of_the_mean_size": 4.7, "mean_absolute_difference_in_changes_between_members_as_percent_of_their_mean_size": 46.7}}}]}